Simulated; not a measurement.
{"formula": "Sr5V3O12F", "space_group": "P6_3/m", "property": "electric field gradients and quadrupole couplings", "method": {"name": "r²SCAN", "program": "dft", "known_error": "In our tests on 74 crystals, 83 quadrupole couplings of various elements lay typically 10% from the measured ones, and within 25% four times in five, though small ones can be far off."}, "notes": ["The gradients are for atoms at rest. Vzz is the tensor's principal value of largest size. A coupling is the size of eQVzz/h, for the isotope's tabulated quadrupole moment Q (Stone, IAEA, INDC(NDS)-0833, 2021). A site's number counts its element's sites in the structure's order.", "The remaining notes are on the crystal's structure and ground state.", "In our tests on thirteen oxides of pentavalent V, the gap in r²SCAN was from 13% narrower than the measured one to 30% wider, and more often wider."], "caution": "Some of these results are doubtful; see the notes after them.", "values": {"sites": {"Sr1": {"Vzz_1e21_V_per_m2": -6.55, "asymmetry": 0.0, "isotope": "87Sr", "quadrupole_coupling_size_MHz": 48.3, "highest_NQR_line_MHz": 8.05}, "Sr2": {"Vzz_1e21_V_per_m2": -3.37, "asymmetry": 0.7, "isotope": "87Sr", "quadrupole_coupling_size_MHz": 24.9, "highest_NQR_line_MHz": 3.97}, "V": {"Vzz_1e21_V_per_m2": -2.13, "asymmetry": 0.37, "Vzz_axis": "at right angles to c (towards a neighbouring O)", "isotope": "51V", "quadrupole_coupling_size_MHz": 2.67, "highest_NQR_line_MHz": 0.565}, "O1": {"Vzz_1e21_V_per_m2": -1.22, "asymmetry": 0.94, "isotope": "17O", "quadrupole_coupling_size_MHz": 0.758, "highest_NQR_line_MHz": 0.202}, "O2": {"Vzz_1e21_V_per_m2": 1.48, "asymmetry": 0.22, "isotope": "17O", "quadrupole_coupling_size_MHz": 0.916, "highest_NQR_line_MHz": 0.272}, "O3": {"Vzz_1e21_V_per_m2": -1.46, "asymmetry": 0.37, "isotope": "17O", "quadrupole_coupling_size_MHz": 0.903, "highest_NQR_line_MHz": 0.264}, "F": {"Vzz_1e21_V_per_m2": -1.05, "asymmetry": 0.0}}}, "structure": {"cell": {"a": 10.008, "c": 7.43}, "sites": [["Sr", "4f", "1/3", "2/3", 0.0011], ["Sr", "6h", 0.0097, 0.2494, 0.25], ["V", "6h", 0.3991, 0.3678, 0.25], ["O", "6h", 0.1656, 0.6825, 0.25], ["O", "6h", 0.5297, 0.1268, 0.25], ["O", "12i", 0.0918, 0.3411, 0.5675], ["F", "2a", 0, 0, 0.25]], "relaxed_in": "r²SCAN", "starting_structure": "a calculated one from the Materials Project"}, "ground_state": {"method": "r²SCAN", "program": "dft", "energy_above_hull_meV_per_atom": 0, "magnetic_order": "none"}, "notes_on_the_results": {"notes": ["By Löwdin's projections, V's d orbitals hold 3.31 electrons, and dxy + dx²−y² − (dxz + dyz)/2 − dz² is −0.01, with z along the axis of Vzz. These counts move charge from anions to cations, so they compare only between sites with like neighbours, and to about 0.03 electron. A positive imbalance makes Vzz more positive, but uneven p orbitals, which aren't counted, often outweigh it.", "Where the asymmetry is near 1, Vzz's sign and axis say little."]}, "run_times": {"this_property": ["r²SCAN single point with electric field gradients (42 atoms, 80 k-points): 13 s on 16 vCPUs (AMD EPYC).", "r²SCAN single point (42 atoms, 80 k-points): 22 s on 16 vCPUs (AMD EPYC).", "Together these used 9.3 vCPU-minutes."]}}